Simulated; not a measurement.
{"formula": "RhPd2Bi4", "space_group": "C2/m", "property": "optical response and colour of a metal", "method": {"name": "r²SCAN", "program": "dft", "known_error": "In our tests on 21 metals, its reflectance near 633 nm missed the measured one by 4 percentage points in the median, but by 19 to 28 in copper, TiN and AuAl₂, and in an earlier test by 38 in VN."}, "notes": ["The spectrum is that of independent particles, without local fields or spin–orbit coupling. The free electrons' damping isn't calculated, but taken as 0.1 eV. The transitions between bands are smeared by 0.1 eV, and their lifetimes, which would smooth peaks and dips, are left out.", "A reflectance is a flat surface's at normal incidence, and the colour is that of its mirror reflection in daylight. They and ε are means over polarisations. The film is free-standing and has that mean ε, and the sunlight is AM1.5G. The sphere is far smaller than the wavelength, and a value for a range is a mean over photon energy.", "The lowest plasmon is taken as the first energy at which ε₁ rises through zero with an ε₂ under 2, or under 5 if that zero is sharp. The strongest peak of energy loss can lie far higher. Over 8 eV ε₁ often grazes zero, so the plasmon can be many eV wide, and another zero could have counted. Its energy hasn't been tested against measurement."], "values": {"unscreened_plasma_energy_of_free_electrons_eV": 4.89, "least_unscreened_plasma_energy_over_polarisations_eV": 4.01, "polarisation_of_plasmon_and_onset": "in the direction in which the crystal conducts best", "lowest_plasmon_eV": 15.55, "interband_onset_eV": null, "reflectance_percent": {"450 nm": 58, "550 nm": 63, "633 nm": 67, "650 nm": 68}, "permittivity_at_633_nm": {"ε1": -12, "ε2": 20}, "interband_ε2": {"0.5 eV": 75, "0.75 eV": 78, "1 eV": 58, "1.25 eV": 37, "1.5 eV": 30, "2 eV": 19, "3 eV": 13, "5 eV": 5.0}, "plasmonic_quality_−ε1/ε2_at_633_nm": 0.59, "colour_CIELAB": {"L*": 84, "a*": 2, "b*": 4, "C*": 5}, "sunlight_absorbed_by_an_opaque_piece_percent": 32, "daylight_through_a_10_nm_film_percent": 23, "width_of_hyperbolic_range_eV": 0.0, "absorption_of_a_small_sphere_in_water_um2_per_um3": {"400 to 700 nm": 16, "700 to 1350 nm": 3.6}, "mean_interband_ε2_from_800_to_2500_nm": 56}, "structure": {"cell": {"a": 13.301, "b": 4.155, "c": 7.041, "beta": 120.41}, "sites": [["Rh", "2a", 0, 0, 0], ["Pd", "4i", 0.2556, 0, 0.2726], ["Bi", "4i", 0.113, 0, 0.4559], ["Bi", "4i", 0.3748, 0, 0.0365]], "relaxed_in": "r²SCAN", "starting_structure": "a calculated one from the Alexandria database"}, "ground_state": {"method": "r²SCAN", "program": "dft", "energy_above_hull_meV_per_atom": 35, "magnetic_order": "none"}, "notes_on_the_results": {"notes": ["The free electrons' plasma energy is 4.89 eV (5.9 along b, 4.5 at 10° from c and 4.0 nearly perpendicular to the bc plane). The plasmon is given for light polarised in the direction in which the crystal conducts best. With the transitions between bands, the lowest plasmon lies at 15.55 eV, where that polarisation's ε₁ rises through zero and ε₂, with the free electrons' part, is 0.93.", "For light polarised in the direction in which the crystal conducts best, the ε₂ of the transitions between bands is already over 1 at 0.3 eV, the lowest energy that is looked at, so no onset is given. A clear window, in which it stays under 1 just above the plasmon, is looked for only where the plasmon lies under 5 eV.", "At 633 nm, by axis, ε is −17 + 22i at 15° from a, −13 + 18i along b and −6.7 + 22i at 45° from c. Depending on the polarisation, the reflectance runs from 62 to 72%, a contrast of 10 points.", "The absorption of a small sphere of it in water has no strong, clear peak between 0.5 and 5 eV, but rises to 109 μm² per μm³ by 5 eV. The sphere's plasmon needs ε₁ near −3.5 and a small ε₂.", "From 0.57 eV to 0.81 eV, ε₁ is negative for one polarisation and positive for another. But to count as hyperbolic it has to be larger in size than ε₂ in both, and no such range is 0.05 eV wide. Within that stretch it comes nearest at 0.71 eV, where ε is −40 + 84i along b and 6.5 + 73i at 50° from a."]}, "run_times": {"this_property": ["r²SCAN single point with independent-particle optics (7 atoms, 384 k-points, 121 bands, k·p interpolation between the k-points): 2.5 min on 4 vCPUs (AMD EPYC)."]}}